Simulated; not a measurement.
{"formula": "RbAuBr6", "space_group": "P-1", "property": "spin–orbit splittings at the band edges", "method": {"name": "r²SCAN with spin–orbit coupling", "program": "dft", "known_error": "In our tests on 11 semiconductors with no atom heavier than tellurium, r²SCAN's split-off energies were typically 5% under the measured ones (in Carrier and Wei, arXiv:cond-mat/0403409), while its gaps are usually too narrow, and its spin splittings have had only one test against measurement (Sakano et al., arXiv:1205.3005)."}, "notes": ["The bands, and so the gap, were made self-consistent with spin–orbit coupling, with no atom moved.", "The crystal has an inversion, which with time reversal keeps every level twofold, so no band's spins are split.", "Coordinates of k are in the reciprocal axes of the conventional cell.", "The remaining notes are on the crystal's structure and ground state.", "In our tests on compounds of Rh, Ir, Pd, Pt or Au with oxygen or a halogen, the gap in r²SCAN+rVV10 was typically 30 to 50% narrower than HSE06's, which may itself be too wide."], "values": {"r²SCAN_gap_without_the_coupling_eV": 1.32, "r²SCAN_gap_with_the_coupling_eV": 1.3, "valence_top_at": "zone-boundary point k = (0.5, 0, −0.5)", "conduction_bottom_at": "near k = (−0.1, 0.48, 0.38)", "valence_spin_splitting_meV": 0, "valence_spin_splitting_coefficient_α_eV_Å": 0, "conduction_spin_splitting_meV": 0, "conduction_spin_splitting_coefficient_α_eV_Å": 0}, "structure": {"cell": {"a": 5.228, "b": 7.036, "c": 7.678, "alpha": 99.34, "beta": 94.42, "gamma": 107.73}, "sites": [["Rb", "1a", 0, 0, 0], ["Au", "1f", 0.5, 0, 0.5], ["Br", "2i", 0.2057, 0.5699, 0.1041], ["Br", "2i", 0.2793, 0.2366, 0.6384], ["Br", "2i", 0.3891, 0.7965, 0.7301]], "relaxed_in": "r²SCAN+rVV10", "starting_structure": "a guess, made by putting other elements into another crystal's structure, and relaxing or resizing it with learned potentials"}, "ground_state": {"method": "r²SCAN+rVV10", "program": "dft", "energy_above_hull_meV_per_atom": 7, "magnetic_order": "none"}, "notes_on_the_results": {"notes": ["Without the coupling, neither edge is a threefold level that lies clear of the other bands, so no split-off energy is given."]}, "run_times": {"this_property": ["r²SCAN single point (8 atoms, 45 k-points): 7 s on 4 vCPUs (AMD EPYC).", "r²SCAN single point (8 atoms, 160 k-points): 6 s on 16 vCPUs (AMD EPYC).", "r²SCAN single point with band energies (8 atoms, 45 k-points, bands at 156 k-points): 5 s on 16 vCPUs (AMD EPYC).", "r²SCAN single point with band energies, 2 runs (8 atoms, 45 k-points): 7 s (bands at 15 k-points) and 13 s (bands at 51 k-points) on 4 vCPUs (AMD EPYC).", "r²SCAN+SOC single point with band energies (8 atoms, 45 k-points, with a search for the band edges over many further k-points): 7 s on 16 vCPUs (AMD EPYC).", "Together these used 6.6 vCPU-minutes."]}}